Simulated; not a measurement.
{"formula": "CeCuNTe", "space_group": "P4/nmm", "property": "spin–orbit splittings at the band edges", "method": {"name": "r²SCAN with spin–orbit coupling", "program": "dft", "known_error": "In our tests on 11 semiconductors with no atom heavier than tellurium, r²SCAN's split-off energies were typically 5% under the measured ones (in Carrier and Wei, arXiv:cond-mat/0403409), while its gaps are usually too narrow, and its spin splittings have had only one test against measurement (Sakano et al., arXiv:1205.3005)."}, "notes": ["The bands, and so the gap, were made self-consistent with spin–orbit coupling, with no atom moved.", "The crystal has an inversion, which with time reversal keeps every level twofold, so no band's spins are split.", "The remaining notes are on the crystal's structure and ground state.", "The ground state's two gaps alone don't show whether spin–orbit coupling has inverted the bands.", "r²SCAN puts Cu's and Ag's filled d levels too high, so such a compound's gap is typically 0.6 to 1.1 eV too narrow, and can close.", "With spin–orbit coupling a gap in r²SCAN is usually too narrow, unless the bands are inverted, so it needn't be nearer the real one than the gap without."], "caution": "Some of these results are doubtful; see the notes after them.", "values": {"r²SCAN_gap_without_the_coupling_eV": 0.27, "r²SCAN_gap_with_the_coupling_eV": 0.11, "valence_top_at": "Γ", "conduction_bottom_at": "Γ", "valence_spin_splitting_meV": 0, "valence_spin_splitting_coefficient_α_eV_Å": 0, "conduction_spin_splitting_meV": 0, "conduction_spin_splitting_coefficient_α_eV_Å": 0}, "structure": {"origin_choice": 2, "cell": {"a": 4.052, "c": 9.425}, "sites": [["Ce", "2c", 0.25, 0.25, 0.3848], ["Cu", "2a", 0.75, 0.25, 0], ["N", "2b", 0.75, 0.25, 0.5], ["Te", "2c", 0.25, 0.25, 0.8211]], "relaxed_in": "r²SCAN", "starting_structure": "a calculated one, made by putting other elements into a structure from the Materials Project or the Crystallography Open Database and relaxing it with the learned potential PET-OMat"}, "ground_state": {"method": "r²SCAN", "program": "dft", "energy_above_hull_meV_per_atom": 2, "magnetic_order": "none"}, "notes_on_the_results": {"notes": ["In so narrow a gap the coupling may have inverted the bands, which this calculation doesn't check.", "Without the coupling, neither edge is a threefold level that lies clear of the other bands, so no split-off energy is given."]}, "run_times": {"this_property": ["r²SCAN+SOC single point with band energies (8 atoms, 100 k-points, with a search for the band edges over many further k-points): 13 s on 16 vCPUs (AMD EPYC)."]}}